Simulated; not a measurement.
{"material": "amorphous SiO₂/largely crystalline HfO₂ with an oxide layer of 50% Ga and 50% Sc, at 3.6×10¹⁴ cations/cm²", "family": "thinner and thicker dipole layers between amorphous silica and largely crystalline hafnia", "design": {"dopant": "Sc", "codopant": "Ga", "share": 50, "cations": 4}, "added_cations_1e14_per_cm2": {"Ga": 1.81, "Sc": 1.81}, "method": "Learned potentials made this structure. NEP89 quenched the two films, and PET-MAD relaxed them, and then, with every mass set to 25 u, melted the middle of the stack at 5000 K, held it at 3200 K for 4.5 ps, cooled it to 1400 K in 9 ps and then to 100 K, and relaxed it. r²SCAN at 500 eV (PAW, Γ point, dipole correction) then relaxed it for up to 12 steps, towards 0.12 eV/Å. Atoms tagged 0 stayed where the potentials put them, and those tagged 2 moved as one body. The undoped stacks' and crystalline oxides' values were calculated beforehand in the DFT code, with the same PAW files. A threshold shift is the vacuum step of a blank, which is the same stack with a layer of HfO₂, less this stack's. The blank's layer has as many cations as this one. What HSE06 adds to the blank is taken from a blank with eight. No cell was tested for whether bonds still join the silica to the hafnia.", "check_against_measurements": "At this dose the method failed its check. With La, Al and Y, mean shifts from the blank were 0.165 V off, where predicting no shift gives 0.166, though the three came out in the measured order. From the stack with no layer, which wasn't the check's zero, they were 0.05 V off. The measured values were interpolated or scaled from other doses, and the other elements and quantities are unchecked at this one. No measured shift was compared for Ga. Measured with Sc alone, in other stacks: −0.05 V for a whole film of its oxide, with fixed charge taken out (Adachi et al., ECS Transactions 11(4), 157, 2007).", "limits": "There is no silicon channel, gate metal or fixed charge, and the layer was put at the interface by hand. The potentials have no explicit long-range electrostatics. PET-MAD's energies favour large dipoles more than r²SCAN's do, so it probably exaggerates differences between layers. The slab's free faces can set its gap. The melt's height is fixed by an assumed volume for each oxide, which the added thickness mostly repeats.", "note": "This is one small glass. Its step scatters from glass to glass by 0.6 to 1.2 V, depending on the layer, so only the mean of many is a prediction. A state's shares are as the DFT code divides it among the atoms, and another division would give other shares.", "zero_of_the_shifts": "The blank only adds HfO₂ to HfO₂, which should shift nothing, yet its vacuum step lies 0.21 ± 0.05 V from that of the stack with no layer, for an unknown cause. So the zero of these shifts is unsure by about that much, and those from the blank were mostly more negative than the measured ones. This layer's mean shift is negative from the blank and positive from the stack with no layer, so the calculation doesn't show which way it moves a threshold.", "threshold_shift_of_all_cells_V": {"mean": -0.055, "standard_error": 0.077, "cells": 127, "mean_from_the_stack_with_no_layer": 0.153}, "r2SCAN": {"vacuum_step_hafnia_less_silica_eV": -1.812, "slab_gap_eV": 4.199, "highest_filled_state_shares": {"Si": 0.04, "O": 0.96, "Hf": 0.0, "Ga": 0.0, "Sc": 0.0}, "lowest_empty_state_shares": {"Si": 0.0, "O": 0.27, "Hf": 0.22, "Ga": 0.0, "Sc": 0.5}, "threshold_shift_V": 0.474, "largest_force_left_eV_per_angstrom": 0.061, "dopants": {"Ga": {"effective_coordination_number": 3.89, "oxygen_bond_angstrom": 1.841, "share_of_its_oxygens_on_Si": 0.43, "share_of_its_oxygens_on_Hf": 0.57}, "Sc": {"effective_coordination_number": 3.64, "oxygen_bond_angstrom": 1.991, "share_of_its_oxygens_on_Si": 0.5, "share_of_its_oxygens_on_Hf": 0.5}}, "Si_O_Si_bridges": 41, "oxygens_on_one_Si": 14, "O_O_bonds": 0}, "structure_from_the_learned_potentials": {"cell_angstrom": [10.5, 10.5, 28.0], "elements": "Si O O O O Si Si O O O Si O Si O O Si Si O Si Si O O O O O O O Si O O Si O O O O O O O Si O Si Si O O Si O Si O O O O Si O O O O Si O O O Si O O Si O O Si O O Si Si Si O O O O Hf O O Hf Hf O O O O O Hf O O O O O Hf O O O Hf O O O O O O Hf O O Hf Hf Hf O O O O O Hf O O Hf Hf Hf O O Hf O O Hf O O O O Hf Hf O O Hf O Hf O Hf Hf O Hf Hf O O Ga Ga Sc O O O O O Sc", "tags": "1111101001001000110101010100110100111100100110101001001000011110010110111121112112111211121211222122111121221212211111122222212121221122221222221111111111", "positions_angstrom": [[5.747, 1.338, 15.71], [5.569, 8.599, 10.029], [3.226, 9.215, 10.436], [8.495, 2.867, 14.009], [4.815, 3.121, 12.11], [1.683, 9.349, 6.082], [9.38, 6.221, 9.798], [3.358, 4.165, 8.678], [4.925, 0.256, 5.839], [10.226, 1.384, 13.034], [9.61, 0.079, 6.266], [5.833, 0.377, 8.306], [5.296, 2.289, 10.782], [0.012, 7.313, 8.958], [5.95, 8.423, 5.51], [5.747, 9.278, 8.576], [8.149, 3.168, 9.952], [2.243, 5.905, 13.744], [7.364, 8.308, 6.354], [4.479, 3.143, 13.679], [2.105, 6.207, 7.925], [0.244, 10.365, 14.893], [8.967, 1.576, 6.088], [9.755, 9.243, 12.643], [4.511, 8.769, 7.631], [2.915, 3.066, 14.084], [7.072, 8.589, 7.937], [4.584, 9.181, 6.036], [9.191, 4.508, 10.14], [5.935, 0.825, 11.159], [1.116, 0.447, 8.387], [4.956, 4.523, 14.412], [8.209, 4.13, 6.778], [3.106, 8.949, 5.359], [8.581, 7.093, 13.595], [8.692, 7.902, 16.496], [6.483, 3.242, 10.114], [5.301, 9.858, 13.245], [8.014, 2.541, 7.01], [8.266, 6.064, 8.678], [8.66, 8.084, 12.321], [0.682, 6.831, 7.553], [0.907, 7.991, 6.475], [1.248, 7.893, 11.42], [6.519, 10.302, 12.305], [1.533, 2.036, 8.372], [8.671, 1.871, 12.77], [8.243, 2.182, 8.582], [1.836, 5.272, 10.612], [2.145, 10.183, 7.394], [6.48, 2.259, 6.602], [1.734, 9.385, 11.038], [10.131, 0.107, 7.824], [10.202, 5.732, 6.897], [5.272, 1.865, 14.285], [7.892, 6.78, 6.185], [8.597, 5.654, 7.129], [3.987, 2.076, 7.412], [8.492, 9.428, 5.946], [9.016, 7.086, 11.085], [0.246, 10.349, 13.273], [3.858, 6.59, 9.631], [5.634, 5.522, 16.847], [5.31, 1.259, 7.043], [0.48, 10.253, 5.388], [3.904, 2.043, 9.941], [3.064, 2.584, 8.61], [1.054, 10.34, 9.902], [3.989, 7.32, 12.03], [2.675, 5.5, 9.245], [4.178, 7.906, 10.491], [5.915, 5.557, 15.197], [3.183, 8.472, 15.328], [6.002, 2.652, 16.666], [1.904, 9.359, 20.828], [6.869, 0.208, 15.779], [7.294, 9.276, 17.189], [3.539, 2.728, 18.521], [8.902, 9.359, 20.826], [3.637, 9.405, 17.17], [1.966, 6.396, 18.55], [3.654, 9.032, 22.64], [0.36, 7.848, 18.132], [2.252, 5.764, 16.542], [0.134, 0.954, 19.003], [1.899, 1.386, 20.626], [9.209, 6.161, 15.201], [0.212, 5.465, 19.065], [3.742, 5.505, 19.028], [5.403, 4.107, 20.826], [7.03, 0.161, 18.796], [8.904, 4.111, 20.83], [5.398, 6.797, 18.49], [3.683, 0.176, 18.942], [3.652, 1.34, 22.58], [0.152, 6.592, 22.591], [3.654, 10.472, 21.11], [5.788, 7.019, 14.614], [7.153, 6.591, 22.586], [1.904, 4.11, 20.825], [1.744, 10.192, 17.197], [7.298, 7.879, 18.716], [3.385, 7.883, 18.408], [5.212, 1.771, 18.542], [0.156, 3.781, 22.639], [9.104, 10.355, 17.236], [5.402, 7.886, 22.216], [0.152, 10.474, 21.111], [7.343, 4.146, 17.372], [7.152, 3.781, 22.641], [1.35, 2.565, 16.604], [0.152, 9.034, 22.639], [8.9, 1.387, 20.629], [0.033, 4.428, 14.983], [1.92, 4.074, 15.45], [7.445, 5.017, 15.246], [8.607, 2.308, 11.238], [8.699, 1.412, 18.531], [9.079, 6.8, 18.526], [8.902, 7.887, 22.217], [8.904, 6.638, 20.632], [3.654, 6.59, 22.588], [5.402, 2.635, 22.216], [5.4, 1.386, 20.63], [0.152, 1.34, 22.582], [1.977, 1.438, 18.347], [7.151, 9.032, 22.64], [8.979, 5.41, 17.137], [5.4, 6.634, 20.632], [7.301, 8.893, 11.939], [8.903, 2.635, 22.215], [1.902, 7.888, 22.22], [7.087, 2.757, 18.879], [7.096, 5.416, 18.97], [0.153, 5.226, 21.117], [5.404, 9.357, 20.824], [3.654, 5.224, 21.115], [7.154, 1.339, 22.587], [0.055, 9.178, 16.544], [7.153, 5.222, 21.114], [1.902, 6.638, 20.635], [1.903, 2.635, 22.212], [7.154, 10.473, 21.113], [3.653, 3.781, 22.64], [7.674, 0.645, 13.047], [2.072, 7.04, 15.147], [2.183, 6.436, 11.99], [9.868, 2.401, 15.296], [5.449, 8.441, 17.1], [4.553, 0.711, 16.677], [0.344, 7.525, 15.295], [8.87, 2.701, 16.98], [1.658, 10.193, 12.481], [4.56, 8.217, 13.778]]}, "structure_after_r2SCAN": {"cell_angstrom": [10.5, 10.5, 28.0], "elements": "Si O O O O Si Si O O O Si O Si O O Si Si O Si Si O O O O O O O Si O O Si O O O O O O O Si O Si Si O O Si O Si O O O O Si O O O O Si O O O Si O O Si O O Si O O Si Si Si O O O O Hf O O Hf Hf O O O O O Hf O O O O O Hf O O O Hf O O O O O O Hf O O Hf Hf Hf O O O O O Hf O O Hf Hf Hf O O Hf O O Hf O O O O Hf Hf O O Hf O Hf O Hf Hf O Hf Hf O O Ga Ga Sc O O O O O Sc", "tags": "1111101001001000110101010100110100111100100110101001001000011110010110111121112112111211121211222122111121221212211111122222212121221122221222221111111111", "positions_angstrom": [[5.836, 1.449, 15.656], [5.584, 8.595, 10.027], [3.231, 9.202, 10.37], [8.556, 3.002, 13.903], [4.839, 3.221, 12.071], [1.683, 9.349, 6.082], [9.387, 6.232, 9.79], [3.358, 4.165, 8.678], [4.925, 0.256, 5.839], [10.284, 1.45, 13.052], [9.61, 0.079, 6.266], [5.833, 0.377, 8.306], [5.321, 2.354, 10.767], [0.012, 7.313, 8.958], [5.95, 8.423, 5.51], [5.747, 9.278, 8.576], [8.182, 3.186, 9.933], [2.289, 5.942, 13.743], [7.364, 8.308, 6.354], [4.512, 3.213, 13.639], [2.105, 6.207, 7.925], [0.338, 10.34, 14.818], [8.967, 1.576, 6.088], [9.813, 9.351, 12.513], [4.511, 8.769, 7.631], [2.948, 3.107, 14.024], [7.072, 8.589, 7.937], [4.584, 9.181, 6.036], [9.226, 4.522, 10.124], [5.97, 0.899, 11.149], [1.116, 0.447, 8.387], [4.961, 4.582, 14.418], [8.209, 4.13, 6.778], [3.106, 8.949, 5.359], [8.637, 7.252, 13.575], [8.748, 8.012, 16.461], [6.527, 3.298, 10.12], [5.38, 9.928, 13.226], [8.014, 2.541, 7.01], [8.266, 6.064, 8.678], [8.709, 8.18, 12.255], [0.682, 6.831, 7.553], [0.907, 7.991, 6.475], [1.282, 7.912, 11.446], [6.586, 10.387, 12.278], [1.533, 2.036, 8.372], [8.736, 1.936, 12.725], [8.243, 2.182, 8.582], [1.836, 5.293, 10.612], [2.145, 10.183, 7.394], [6.48, 2.259, 6.602], [1.762, 9.396, 11.016], [10.131, 0.107, 7.824], [10.202, 5.732, 6.897], [5.344, 1.958, 14.231], [7.892, 6.78, 6.185], [8.597, 5.654, 7.129], [3.987, 2.076, 7.412], [8.492, 9.428, 5.946], [9.026, 7.105, 11.073], [0.315, 10.405, 13.212], [3.877, 6.572, 9.625], [5.696, 5.633, 16.798], [5.31, 1.259, 7.043], [0.48, 10.253, 5.388], [3.929, 2.07, 9.94], [3.064, 2.584, 8.61], [1.05, 10.338, 9.896], [4.005, 7.355, 12.013], [2.675, 5.5, 9.245], [4.192, 7.903, 10.463], [5.951, 5.634, 15.148], [3.232, 8.564, 15.286], [6.088, 2.763, 16.609], [1.979, 9.527, 20.767], [6.966, 0.329, 15.735], [7.365, 9.4, 17.154], [3.621, 2.863, 18.439], [8.978, 9.527, 20.766], [3.708, 9.532, 17.111], [2.025, 6.528, 18.496], [3.73, 9.201, 22.58], [0.433, 7.973, 18.102], [2.343, 5.854, 16.507], [0.217, 1.148, 18.928], [1.975, 1.555, 20.566], [9.259, 6.263, 15.147], [0.274, 5.598, 19.004], [3.814, 5.656, 18.974], [5.478, 4.276, 20.766], [7.089, 0.32, 18.734], [8.979, 4.279, 20.769], [5.453, 6.928, 18.429], [3.765, 0.318, 18.871], [3.728, 1.508, 22.52], [0.227, 6.76, 22.53], [3.73, 10.64, 21.049], [5.798, 7.081, 14.538], [7.229, 6.759, 22.525], [1.98, 4.279, 20.764], [1.812, 10.315, 17.14], [7.37, 8.038, 18.687], [3.439, 8.018, 18.342], [5.289, 1.903, 18.479], [0.231, 3.949, 22.579], [9.188, 10.453, 17.228], [5.478, 8.055, 22.156], [0.228, 10.642, 21.05], [7.41, 4.275, 17.326], [7.227, 3.95, 22.581], [1.406, 2.695, 16.52], [0.228, 9.203, 22.579], [8.976, 1.556, 20.569], [0.09, 4.55, 14.919], [1.996, 4.203, 15.356], [7.491, 5.119, 15.179], [8.692, 2.296, 11.176], [8.776, 1.554, 18.46], [9.132, 6.928, 18.464], [8.978, 8.056, 22.156], [8.98, 6.807, 20.572], [3.73, 6.759, 22.528], [5.478, 2.804, 22.155], [5.476, 1.554, 20.569], [0.228, 1.509, 22.522], [2.047, 1.582, 18.253], [7.227, 9.2, 22.58], [9.046, 5.523, 17.08], [5.476, 6.802, 20.572], [7.363, 8.998, 11.857], [8.979, 2.804, 22.155], [1.978, 8.056, 22.159], [7.174, 2.911, 18.836], [7.171, 5.575, 18.91], [0.229, 5.394, 21.056], [5.48, 9.526, 20.764], [3.729, 5.393, 21.054], [7.229, 1.508, 22.526], [0.126, 9.279, 16.505], [7.229, 5.391, 21.054], [1.977, 6.807, 20.575], [1.979, 2.804, 22.152], [7.23, 10.642, 21.052], [3.728, 3.95, 22.579], [7.734, 0.725, 13.039], [2.136, 7.124, 15.12], [2.229, 6.454, 11.976], [9.922, 2.574, 15.214], [5.518, 8.555, 17.048], [4.635, 0.821, 16.606], [0.408, 7.567, 15.308], [8.926, 2.826, 16.903], [1.734, 10.246, 12.434], [4.586, 8.308, 13.729]]}, "run_times": ["melt and quench of 2 cells with the learned potential PET-MAD, 64 runs (154 atoms): 1,962 to 5,348 s each on 4 vCPUs (AMD EPYC, Intel Xeon).", "r²SCAN relaxation, 128 runs (154 atoms): 89 to 797 s each on 16 vCPUs (AMD EPYC, Intel Xeon).", "HSE06 single point, 4 runs (154 atoms): 390 to 873 s each on 16 vCPUs (AMD EPYC, Intel Xeon)."]}